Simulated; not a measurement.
{"formula": "Li8RhO6", "space_group": "R-3", "property": "Bader charges", "method": {"name": "r²SCAN, with Bader's analysis of the density", "program": "our DFT code", "known_error": "In our tests on over 100 crystals, our DFT code's and VASP's mean charges of an element differed by 0.01 e in the median, and by about 0.3 e at most, in perchlorates, where our DFT code's match a calculation with all the electrons."}, "notes": ["Sites are numbered by element in the order of the structure's list, and are given only where an element's atoms differ by 0.05 e or more.", "A range is over the atoms of one site, which the magnetic order or its distortion makes unlike.", "A Bader charge is not an oxidation state: in a salt it's usually smaller, and in an alloy it also counts how the atoms share the space.", "Our own script averages the atoms' charges, and gives any maximum of the density on a bond between two like atoms of a non-metal or metalloid to those atoms.", "The remaining notes are on the crystal's structure and ground state.", "r²SCAN can choose the wrong magnetic order, or give one to a crystal that really has none."], "caution": "The crystal's structure or ground state is in some doubt; see the notes after the results.", "structure": {"cell": {"a": 5.372, "c": 14.88}, "sites": [["Li", "6c", 0, 0, 0.3407], ["Li", "18f", 0.0172, 0.3178, 0.2161], ["Rh", "3a", 0, 0, 0], ["O", "18f", 0.0104, 0.3151, 0.0795]], "relaxed_in": "r²SCAN", "starting_structure": "a calculated one, made by putting other elements into a structure from the Materials Project or the Crystallography Open Database and relaxing it with the learned potential PET-OMat"}, "values": {"mean_charges_e": {"Li": 0.88, "Rh": 1.52, "O": -1.42}, "charges_of_unlike_sites_e": {"O": {"from": -1.46, "to": -1.4}}, "mean_basin_volumes_Å3": {"Li": 2.8, "Rh": 11.2, "O": 15.0}}, "ground_state": {"method": "r²SCAN", "program": "our DFT code", "energy_above_hull_meV_per_atom": 8, "magnetic_order": "antiferromagnetic"}, "notes_on_the_results": {"notes": ["The remaining notes are on the crystal's structure and ground state.", "In its magnetic order, a distortion strains the crystal by up to 1.3% and shifts atoms by up to 0.06 Å, which is averaged out in the structure that is given.", "Without a U, the gap in r²SCAN of a compound with moments on an open d shell can be several times too narrow.", "The ground state leaves out spin–orbit coupling, which is strong on Rh, and can change or remove the moments, and with them the order and any gap."]}, "run_times": {"this_property": ["Our DFT code, r²SCAN single point with Bader charges (30 atoms, 400 k-points, spin-polarised): 2.4 min on 16 vCPUs (Intel Xeon)."]}}